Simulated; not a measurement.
{"formula": "Fe2GeO4", "space_group": "I4_1/a", "property": "relaxed structure and ground state", "method": {"name": "r²SCAN+U (U = 2.5 eV on Fe)", "program": "dft", "in_general": "The crystal is relaxed with density functional theory in a plane-wave PAW code, using r²SCAN+U, with spin. That is r²SCAN, a meta-GGA functional, with Dudarev's U of 1.4 eV on Ti, 1 eV on V, 1 eV on Cr, 1.7 eV on Mn, 2.5 eV on Fe, 2.3 eV on Co, 2.4 eV on Ni, 2.7 eV on Mo and 3 eV on W. DFT starts from a learned potential's guess (PET-MAD or PET-OMat) where that lies near the starting structure, and from the starting structure too where the guess goes far. A few collinear magnetic orders are tried wherever a moment survives, and the relaxation keeps the starting symmetry unless such an order, or an order of the orbitals, lowers it. All this is at 0 K, for perfectly ordered crystals, without zero-point energy, spin–orbit coupling or long-range dispersion forces. Each U acts on the metal's d orbitals, made orthogonal to its neighbours' orbitals. Shinagawa et al. fitted the values to oxides' enthalpies and cathodes' voltages (2026, arXiv:2611.35542), and we refitted V's and Fe's to measured enthalpies, since theirs act on other orbitals and are too strong on these. With a U the d electrons can settle in several states. So where a magnetic ion's electrons have a choice of orbitals, or a magnet has little or no gap, the DFT code searches for the lowest state within the cell. Where its orbitals have less symmetry than the crystal, the atoms are free to follow. Bonding puts some charge into orbitals that are formally empty, most often under 0.4 of an electron for each orbital and spin, but up to about 0.75 in those that point at the anions around trivalent or tetravalent Mn or Ni. So a d shell's printed occupations add up to more than its ion's count, by about 0.3 for a divalent ion in an oxide, 1 for a trivalent one, 2 for a tetravalent one, and 2 to 4.5 where it is formally empty.", "caveats": ["The reference energies of O₂, F₂, Cl₂ and each metal with a U, and most values of U, were fitted to measured formation enthalpies, which may have included this crystal's.", "Iron's U was chosen here to suit measured enthalpies, one measured voltage and the measured band gap of Fe₂O₃."]}, "caution": "Some of these results are doubtful; see the notes after them.", "structure": {"origin_choice": 2, "cell": {"a": 5.953, "c": 8.469}, "sites": [["Fe", "8c", 0, 0, 0], ["Ge", "4b", 0, 0.25, 0.625], ["O", "16f", 0.0054, 0.0062, 0.7463]], "relaxed_in": "r²SCAN+U (U = 2.5 eV on Fe)", "starting_structure": "a measured one from the Crystallography Open Database", "before_relaxation": {"space_group": "Fd-3m", "origin_choice": 2, "cell": {"a": 8.413}, "sites": [["Fe", "16c", 0, 0, 0], ["Ge", "8b", 0.375, 0.375, 0.375], ["O", "32e", 0.2534, 0.2534, 0.2534]]}}, "values": {"volume_Å3_per_atom": 10.72, "density_g_per_cm3": 5.5, "formation_energy_eV_per_atom": -1.719, "band_gap_eV": 1.65, "least_direct_gap_eV": 1.65, "magnetic_order": "antiferromagnetic", "net_spin_moment_μB_per_formula_unit": 0.0, "largest_atomic_spin_moment_μB": 3.48}, "measured": ["Measured at an unlisted temperature, in space group Fd-3m: a = 8.413 Å (Welch et al., Mineralogical Magazine, 2001; COD 9009520). The relaxed volume is 0.8% larger. The relaxed crystal is less symmetric than the measured one: its cell's shape differs by strains of up to 0.4%, and its atoms are displaced by up to 0.03 Å."], "notes_on_the_results": {"notes": ["Relaxed Fe₂GeO₄: space group I4_1/a, which is within 0.1 Å of space group Fd-3m, 14 atoms in the primitive cell, 10.72 Å³ per atom, 5.50 g/cm³", "The crystal began in space group Fd-3m with 14 atoms in the primitive cell, and lost some of that symmetry.", "Neighbours: Fe has 6 O (2 at 2.11 and 4 at 2.15 Å) [FeO₆ octahedron]. Ge has 4 O at 1.78 Å [GeO₄ tetrahedron]. O has 1 Ge at 1.78 Å and 3 Fe (1 at 2.11 and 2 at 2.15 Å). The shortest Fe–Fe distance is 2.98 Å, Fe–Ge 3.49 Å and Ge–Ge 3.65 Å.", "Formation energy: −1.719 eV per atom, from Fe's fitted energy, Ge (space group Fd-3m) and O₂'s fitted energy.", "Magnetism: antiferromagnetic, with no net moment. Spins are opposed in 1/3 of the Fe–Fe pairs at 2.98 Å. The spins form (1 −1 0) layers 2.1 Å apart, two up and two down. In the usual cubic axes of the undistorted crystal, they are (100) layers. The moments within atomic spheres, whose radii are about 0.4 of each atom's shortest bond and so grow with it, are Fe ±3.47; O ±0.09 and ±0.03 μB.", "This is the lowest state found from nine collinear starts. On the structure relaxed from parallel spins, rougher runs with fewer k-points give the states these energies in meV per Fe, by the share of Fe–Fe pairs that are opposed: this order (1/3 at 2.98 Å, all at 5.96 Å and half at 5.97 Å), −2.7; 2/3 at 2.98 Å, none at 5.96 Å and all at 5.97 Å, −1.6; parallel, 0; 1/3 at 2.98 Å, none at 5.96 Å and all at 5.97 Å, +1.3. With each relaxed and with the full k-points, this state lies 2.8 meV per Fe below parallel spins. The list leaves out further states, from +1.3 up.", "Occupations of the d shells' natural orbitals, out of 1 for each spin, with U = 2.5 eV on Fe: Fe, majority 1.00 × 2, 0.99 × 3 and minority 0.97, 0.12, 0.10, 0.04, 0.03.", "These electrons may settle in several states, and this is the lowest that a search found in this cell. Their orbitals have less symmetry than the starting structure, and the atoms were free to follow.", "Band gap (r²SCAN+U): 1.65 eV, direct. That is in the zone of the magnetic cell, which is twice as large as the crystal's primitive cell and folds its bands."]}, "run_times": {"this_calculation": ["r²SCAN+U single point, 14 runs: from 7 s (14 atoms, 4×4×4 k-mesh, light settings) to 26 s (28 atoms, 24 k-points, spin-polarised, light settings) on 4 vCPUs (AMD EPYC), summing to 3.8 min.", "r²SCAN+U single point, 2 runs (28 atoms, 32 k-points, spin-polarised, light settings): 11 s each on 16 vCPUs (AMD EPYC).", "r²SCAN+U search for the lowest filling of the orbitals, 3 runs (spin-polarised, light settings): from 26 s (28 atoms, 8 k-points) to 62 s (14 atoms, 16 k-points) on 4 vCPUs (AMD EPYC), summing to 2.5 min.", "r²SCAN+U relaxation (14 atoms, 4×4×4 k-mesh, spin-polarised, 6 steps): 28 s on 4 vCPUs (Intel Xeon).", "r²SCAN+U relaxation, 5 runs (spin-polarised): from 13 s (14 atoms, 4×4×4 k-mesh, 4 steps) to 93 s (28 atoms, 216 k-points, 5 steps) on 16 vCPUs (AMD EPYC), summing to 2.5 min.", "r²SCAN+U single point with band energies, 2 runs (28 atoms, 216 k-points, spin-polarised): 57 s (bands at 10 k-points) and 82 s (bands at 77 k-points) on 16 vCPUs (AMD EPYC).", "Together these used 1.8 vCPU-hours."]}}